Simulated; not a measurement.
{"formula": "(H3O)FeMo2O8·2H2O", "space_group": "P1", "property": "effective masses", "method": {"name": "r²SCAN+U+rVV10 without spin–orbit coupling or phonons, as the bare bands' conductivity masses, averaged over each edge's carriers at 300 K", "program": "The DFT code and BoltzTraP2 26.3.1"}, "notes": ["A carrier's mass is the harmonic mean over directions.", "The distance to the next band is the least at one k-point, among the states within 0.1 eV of the edge.", "The moments are held in their order, which a real crystal may have lost at 300 K. Another order, even of nearly the same energy, can halve or double a heavy mass.", "Values are capped at 50 mₑ. A heavier mass is only rough, and the interpolation's noise can make it far too light.", "These masses can depend strongly on the U, and with the same U two codes differed by a quarter in one of our tests. Real carriers in such a crystal may hop as small polarons, which are left out.", "The remaining notes are on the crystal's structure and ground state.", "In our tests on oxides, the gap in r²SCAN with a U missed measured ones by 0.5 eV on average, and was about as often too wide as too narrow.", "r²SCAN+U+rVV10 can choose the wrong magnetic order, or give one to a crystal that really has none."], "caution": "Some of these results are doubtful; see the notes after them.", "values": {"electron_mass_mₑ": "over 50", "electron_masses_by_direction_mₑ": {"at 12° from a": "over 50", "at 3° from the normal to the ab plane": "over 50", "at 11° from b": "over 50"}, "electron_density_of_states_mass_mₑ": 26, "effective_density_of_conduction_states_at_300_K_per_cm3": 3.4e+21, "distance_to_the_next_conduction_band_of_its_spin_eV": 0.04, "hole_mass_mₑ": 14, "hole_masses_by_direction_mₑ": {"at 23° from [11−1]": 9.8, "at 11° from [101]": 13, "at 28° from [011]": 28}, "hole_density_of_states_mass_mₑ": 7.9, "effective_density_of_valence_states_at_300_K_per_cm3": 5.5e+20, "distance_to_the_next_valence_band_of_its_spin_eV": 0.23}, "structure": {"cell": {"a": 5.695, "b": 5.866, "c": 7.895, "alpha": 96.28, "beta": 110.99, "gamma": 113.07}, "sites": [["Fe", "1a", 0.0159, 0.0141, -0.0005], ["Mo", "1a", 0.346, 0.9661, 0.7132], ["Mo", "1a", 0.704, 0.1073, 0.2995], ["O", "1a", 0.1116, 0.3604, 0.9172], ["O", "1a", 0.0926, 0.85, 0.8089], ["O", "1a", 0.1766, 0.8555, 0.4667], ["O", "1a", 0.429, 0.1828, 0.1742], ["O", "1a", 0.5091, 0.2965, 0.7853], ["O", "1a", 0.5309, 0.5262, 0.5123], ["O", "1a", 0.5536, 0.7769, 0.2768], ["O", "1a", 0.6176, 0.8589, 0.8011], ["O", "1a", 0.8657, 0.2925, 0.539], ["O", "1a", 0.9395, 0.1792, 0.1899], ["O", "1a", 0.941, 0.7022, 0.1003], ["H", "1a", -0.0259, 0.5679, 0.0446], ["H", "1a", 0.0359, 0.746, 0.2411], ["H", "1a", 0.3165, 0.4618, 0.9678], ["H", "1a", 0.5412, 0.6238, 0.4119], ["H", "1a", 0.5763, 0.647, 0.6342], ["H", "1a", 0.6684, 0.4549, 0.5399], ["H", "1a", 1.0316, 0.3408, 0.7793]], "relaxed_in": "r²SCAN+U+rVV10 (U = 2.5 eV on Fe and 2.7 eV on Mo)", "starting_structure": "a calculated one from the Alexandria database"}, "ground_state": {"method": "r²SCAN+U+rVV10", "program": "dft", "energy_above_hull_meV_per_atom": 36, "magnetic_order": "antiferromagnetic"}, "notes_on_the_results": {"notes": ["Electrons: 140 mₑ at 12° from a, 190 at 3° from the normal to the ab plane and 390 at 11° from b, with a harmonic mean of 200. Their density-of-states mass, with all bands and valleys, is 26.3 mₑ. At the edge's own wavevector, the next band of its spin lies 0.08 eV higher. Among the states within 0.1 eV of the edge, that vertical distance falls to about 0.04 eV.", "The magnetic cell is twice as large as the crystal's primitive cell. That folds the bands, so the next band can be the same one, brought from another wavevector."], "on_the_method": {"known_error": "We have no test on magnets or on bands as narrow as its electrons' and holes', whose masses depend strongly on the functional and the U, and whose real carriers often hop as small polarons."}}, "run_times": {"this_property": ["r²SCAN+U+rVV10 single point with band energies, 5 runs (42 atoms, 96 k-points, spin-polarised): from 53 s (bands at 1 k-point) to 6.9 min (bands at 320 k-points) on 16 vCPUs, summing to 16 min.", "BoltzTraP2, band interpolation and Boltzmann transport (42 atoms, 16 bands, 124 irreducible k-points): 5 s on 4 vCPUs (Intel Xeon).", "Together these used 4.3 vCPU-hours."]}}